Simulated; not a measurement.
{"formula": "FeP", "space_group": "Pnma", "property": "relaxed structure and formation energy", "method": {"name": "r²SCAN", "program": "dft", "known_error": "On magnetic metals in our tests, it missed measured formation enthalpies by 0.08 eV per atom and volumes by 2% on average. Its competing phases and elements may have used any of our builds. Put on one zero, their energies agreed within 0.13 meV per atom in nine of ten, but about one magnetic run in fifty ended in another state."}, "notes": ["A learned potential took the relaxation's first steps, and DFT finished it. No distortion of lower symmetry was looked for, except any that an order of spins or orbitals brings, so the crystal may be unstable against one.", "The hull is built from a list of measured and predicted phases of these elements, in the same method. Most of those were relaxed by a learned potential and then loosely by DFT, which in a few left the potential's cell as it was.", "In our tests the cohesive energies of 22 transition metals missed by 0.4 eV per atom on average, and a compound carries its elements' errors in proportion.", "The states at the Fermi level are averaged over about 0.1 eV.", "r²SCAN puts the magnetic metals Cr, Fe and Co too low in energy beside many of their compounds, so one that has been made can seem unstable, most of all where that element is among its competing phases. In our tests, the formation energies of CoSb, Co₂P, Zr₂Co, HfCo₂, FeGe, FeSi and Cr₃Si lay about 0.1 to 0.2 eV per atom above measured ones, but those of Pt's alloys with Cr or Fe (CrPt₃, FePt, FePt₃ and Fe₃Pt) lay about as far below.", "r²SCAN can give a metal moments that are too large, or that the real one lacks, and can choose the wrong order."], "structure": {"cell": {"a": 5.164, "b": 3.058, "c": 5.742}, "sites": [["Fe", "4c", 0.0002, 0.25, 0.2022], ["P", "4c", 0.1924, 0.25, 0.5681]], "relaxed_in": "r²SCAN", "before_relaxation": {"source": "a calculated one from the Materials Project", "space_group": "Pnma", "cell": {"a": 5.153, "b": 3.049, "c": 5.766}, "sites": [["Fe", "4c", 0.0009, 0.25, 0.2019], ["P", "4c", 0.1909, 0.25, 0.5671]]}}, "values": {"formation_energy_eV_per_atom": -0.45, "energy_above_hull_meV_per_atom": 0, "cohesive_energy_eV_per_atom": 4.47, "band_gap_eV": 0.0, "states_at_fermi_level_per_eV_per_atom": 0.1, "unenhanced_sommerfeld_coefficient_mJ_per_K2_per_mol_of_atoms": 0.24, "density_g_per_cm3": 6.36, "volume_Å3_per_atom": 11.34, "magnetic_order": "antiferromagnetic", "kind_of_order_is_decided_in_this_method": true, "net_moment_μB_per_formula_unit": 0.0, "dimensions_of_bonding": 3, "is_polar": false, "nearest_neighbours_Å": {"Fe–P": 2.22}, "neighbours": {"Fe": "6 P at 2.22 to 2.33 Å and 4 Fe (2 at 2.64 and 2 at 2.78 Å) [FeP₆ octahedron, angles 70 to 105°]", "P": "6 Fe at 2.22 to 2.33 Å and 2 P at 2.63 Å"}, "lowest_mixture_of_other_formulas": [{"formula": "FeP2", "space_group": "Pnnm", "share_of_atoms": 0.5, "formation_energy_eV_per_atom": -0.433, "structure_is_from": "the Materials Project"}, {"formula": "Fe2P", "space_group": "Pnma", "share_of_atoms": 0.5, "formation_energy_eV_per_atom": -0.319, "structure_is_by_analogy": true}], "energy_above_that_mixture_meV_per_atom": -74}, "measured": ["The measured magnetic order is antiferromagnetic, in a double helix, at 7.5 K, by neutron scattering, on a single crystal (Sukhanov et al., arXiv:2201.10358, 2022).", "The measured ordered moment of its Fe atoms is about 0.4 μB, by neutron diffraction (quoted by Sukhanov et al., arXiv:2201.10358, 2022).", "The measured Néel temperature is 120 K, from a kink in the resistivity, on a single crystal (Campbell et al., arXiv:2009.05984, 2020).", "The measured bulk modulus is 205 GPa (quoted by Eich et al., Acta Crystallographica Section B: Structural Science, Crystal Engineering and Materials, 2021).", "The measured hyperfine field of its Fe atoms is 3.59 T, the largest around the helix, the least being 0.56 T, at 11 K, by Mössbauer spectroscopy, on a powder (Presniakov et al., arXiv:1509.06953, 2015).", "The measured hyperfine field of its P atoms is 0.86 T, the largest along the helix, at 4.2 K, by zero-field NMR, on a powder (Gippius et al., arXiv:2008.10975, 2020).", "The measured isomer shift of its Fe atoms is 0.31 mm/s, against α-iron at room temperature, at 300 K, by Mössbauer spectroscopy, on a powder (Presniakov et al., arXiv:1509.06953, 2015).", "The measured quadrupole splitting of its Fe atoms is 0.57 mm/s, at 300 K, by Mössbauer spectroscopy, on a powder (Presniakov et al., arXiv:1509.06953, 2015).", "The measured binding energy of the core level of its Fe atoms is 706.9 eV, for the 2p3/2 line, counted from the Fermi level, by x-ray photoemission, on a polycrystal (Grosvenor, thesis, 2008).", "The measured binding energy of the core level of its P atoms is 129.3 eV, for the 2p3/2 line, counted from the Fermi level, by x-ray photoemission, on a polycrystal (Grosvenor, thesis, 2008).", "A real order can be non-collinear, or repeat over a longer distance than any of the few arrangements that are calculated.", "An ordered moment that is measured by neutrons includes the orbital part, and in an antiferromagnet is lowered by zero-point fluctuations of the spins, while a calculated one is the spin within a sphere.", "Measured: density 6.07 g/cm³ (orthorhombic).", "Measured: density 6.07 g/cm³ (MnP type, 298 K).", "Measured: formation enthalpy -30 kcal/mol (298 K).", "Measured: formation enthalpy -28 kcal/mol (298 K).", "Measured: volume 11.80 Å³/atom (diffraction)."], "notes_on_the_results": {"notes": ["Through its 6 P, Fe shares faces with 2 Fe, edges with 6 Fe, and corners with 12 Fe (Fe–P–Fe 124 to 137°).", "The formation energy is relative to ferromagnetic bcc Fe and black P (measured enthalpies usually start from red P or else from white P, which lies higher).", "Another structure of this formula, one built by analogy with a form of NiP, in space group Cmc2_1, lies 69 meV per atom above the crystal.", "The relaxed crystal is itself among the listed phases, one from the Materials Project, and the Materials Project or the COD lists a sample in its space group.", "It has no gap, as the valence and conduction bands overlap, by at least 0.33 eV."]}, "run_times": {"relaxation_and_ground_state": ["The learned potential PET-OMat, first guess at the structure, which DFT may not use (8 atoms): 7 s on 4 vCPUs (AMD EPYC).", "r²SCAN single point, 11 runs (8 atoms): from 8 s (500 k-points, light settings) to 21 s (504 k-points, spin-polarised, light settings) on 4 vCPUs, summing to 2.7 min.", "r²SCAN single point, 16 runs (spin-polarised): from 6 s (8 atoms, 500 k-points, light settings) to 19 s (16 atoms, 240 k-points, light settings) on 16 vCPUs, summing to 3.2 min.", "r²SCAN relaxation, 7 runs: from 10 s (8 atoms, 450 k-points, spin-polarised, 6 steps) to 44 s (16 atoms, 240 k-points, spin-polarised, 8 steps) on 16 vCPUs, summing to 2.4 min.", "r²SCAN single point with band energies, 4 runs (8 atoms, 924 k-points, spin-polarised): from 22 s (bands at 17 k-points) to 34 s (bands at 645 k-points) on 16 vCPUs (AMD EPYC), summing to 1.9 min.", "Together these used 2.2 vCPU-hours."]}}